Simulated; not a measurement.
{"what": "The least recoil energy that knocks RuCl off a surface, as in sputtering and in the ion step of plasma atomic layer etching", "surface": "bare Ru(0001), then modified (added Cl: 6 in the cell, or 7.9 per nm²)", "kick": "It's given to the group RuCl, led by its Ru, with ligands that it shared with its neighbours, along the outward normal. All its atoms get the same velocity, whereas a real collision usually hits one. Of a recoil of the Ru alone, only 74% would be the motion of the group as a whole, so its threshold could be quite different.", "series": "Other records change the material, its ending, the modifier, its coverage, the kicked atoms or the angle.", "method": "Born–Oppenheimer molecular dynamics in plane-wave PAW DFT, with r²SCAN in VASP, a cutoff of 400 eV and no dipole correction. It has a shifted 2×2 mesh, Gaussian smearing of 0.2 eV, whose free energy it follows, and the PAW files Cl and Ru.", "search": "The kicked atoms are given one common velocity, and the rest start still, at 0 K. Velocity Verlet moves them on VASP's forces, with no thermostat and a time step that keeps each move under about 0.1 Å. As bonds stretch, the electrons are solved again from spin-polarised starts, and a lower state is taken. A trial near the threshold then goes back to about where that state became the lower. The energy that it still gains is added to the outward motion of the kicked atoms and their ligands. A trial ends once the leading atom has turned back, or has come clear, with whatever it carries, by 2.5 Å more than the covalent radii's sum and at least 4 Å, or by 0.8 Å less once it's over the whole slab and pulled by under 0.2 eV/Å. One that does neither in 1.6 ps or 700 steps, or that nears the slab's next image, counts as not leaving. One that is clear counts as leaving if it has energy to spare. That is its kinetic energy along the normal, less the binding that remains and the numerical drift of the total energy, of which a hot molecule, or one with atoms that weren't kicked, is charged only its rise's share. The binding comes from the slab and the fragment calculated apart, each neutral and as it stands. Kicks are tried until one that takes it off and one that doesn't lie within 6%. That assumes that a stronger kick never does less, which can fail where the atom runs into others or can take them with it. Where that seemed likely, a weaker kick was tried too.", "limits": "This is one site and one direction, and counts only the first flight. What leaves is taken to be neutral, and the electrons stay in their lowest state that was found. Their total spin is free to change, which a real flight may be too quick for, and would then cost more. There are no vibrations, which would spread the threshold, and no spin–orbit coupling, which would lower it for a heavy open-shell atom. It isn't the ion energy at which sputtering begins, since an ion passes on only part of its energy, and that has to be turned outwards.", "check_against_measurements": "Three thresholds in r²SCAN were checked against electron-beam damage. A threshold's largest part is the energy to free an atom, which was checked by 24 elements' cohesive energies, without zero-point or spin–orbit terms. In r²SCAN those are a mean of 0.36 eV (6%) off, and the differences between elements 0.51 eV (25%), of which 94% have the right sign. The three thresholds meet the marks that were set beforehand, but those differences miss theirs, of 20%, so a comparison between elemental solids is rough. Ru's own cohesive energy is 6.36 eV, 5.7% under the measured one (Kittel, 2005). Its bonds to other elements weren't checked.", "slab": "Ru₆₀Cl₆, over 76 Å². The slab was cut from the bulk crystal, with 5 atomic layers. The lowest 2 are held at the bulk's places. The modified layer is the lowest, in r²SCAN+rVV10 in our DFT code, of those that learned potentials proposed after 12,590 trial structures. A plasma leaves a layer that is less ordered, and often thicker. Its lattice is r²SCAN+rVV10's, from our DFT code. Its free atoms were relaxed in r²SCAN in VASP, to a largest force of 0.02 eV/Å.", "threshold_in_r²SCAN": {"eV": 9.68, "between_eV": [9.555, 10.08], "found": "where the spare energy vanishes, by interpolation", "the_Ru_leaves_just_above_it_as": "RuCl", "ratio_to_the_frozen_removal_energy": 1.21}, "the_kicked_atoms": {"about": "In r²SCAN, before the kick. Bonds are judged by distance, up to 1.25 times the covalent radii's sum, but none is counted between a compound's cations, and only one for an H on a non-metal. Bader's charges scatter by about 0.1 e between like atoms.", "kicked_mass_Da": 136.5, "depth_of_the_Ru_under_the_highest_atom_Å": 2.09, "bonds_to_the_rest_Å": {"Ru–Ru": [2.55, 2.56, 2.58, 2.68, 2.7, 2.7, 2.73, 2.74, 2.75], "Ru–Cl": [2.83, 2.96], "Cl–Ru": [2.44, 2.46]}, "bonds_within_the_group_Å": {"Ru–Cl": [2.63]}, "in_the_way": "Going straight, a kicked Ru would pass 1.99 Å from Cl 42. They're 2.83 Å apart at rest, and their covalent radii sum to 2.48. So it probably has to squeeze past, and the threshold may not be a measure of its bonds alone.", "Bader_charges_e": {"the_kicked_Ru": 0.23, "the_whole_group": -0.21, "mean_of_the_atoms_that_hold_it": {"Cl": -0.43, "Ru": 0.15}}}, "frozen_removal_energy": {"about": "The energy to take the kicked atoms far away with every atom frozen, theirs and the slab's, as single points on the r²SCAN structure. The slab and the free atoms are each neutral, and each the lowest that a few starting spins led to. The other methods start from r²SCAN's electronic states, and only rVV10 has long-range dispersion. Nothing relaxes, so it's more than a desorption energy.", "eV": {"r²SCAN": 8.03, "r²SCAN+rVV10": 8.71, "PBEsol": 9.85, "RPBE": 6.79}, "the_methods": "agree that it costs energy", "spread_eV": 3.05, "spread_%_of_r²SCAN's": 38.0, "moments_in_r²SCAN_μB": {"free RuCl": 3, "the slab that is left": 0.28}}, "trials_in_r²SCAN": [{"kick_eV": 9.555, "outcome": "RuCl comes clear, but would fall back", "after_fs": 467, "steps_calculated": 124, "highest_rise_of_the_group's_centre_Å": 5.98, "kinetic_energy_along_the_normal_eV": 0.02, "binding_that_remains_eV": 0.23, "spare_eV": -0.17, "gained_by_changes_of_spin_state_eV": 0.01, "drift_of_the_total_energy_%_of_the_kick": -0.7}, {"kick_eV": 10.08, "outcome": "RuCl leaves", "after_fs": 299, "steps_calculated": 89, "highest_rise_of_the_group's_centre_Å": 5.91, "kinetic_energy_along_the_normal_eV": 0.75, "binding_that_remains_eV": 0.25, "spare_eV": 0.52, "gained_by_changes_of_spin_state_eV": 0.01, "drift_of_the_total_energy_%_of_the_kick": -0.2}, {"kick_eV": 11.55, "outcome": "RuCl leaves", "after_fs": 234, "steps_calculated": 80, "highest_rise_of_the_group's_centre_Å": 6.03, "kinetic_energy_along_the_normal_eV": 2.34, "binding_that_remains_eV": 0.24, "spare_eV": 2.14, "gained_by_changes_of_spin_state_eV": 0.02, "drift_of_the_total_energy_%_of_the_kick": -0.4}], "the_slowest_flight_that_left": {"about": "In r²SCAN, after the kick of 10.08 eV. The rise, the kinetic energy and the pull are along the normal, for the centre of mass of the kicked atoms with any ligands that hung on them, less any that have broken away. Their moment is that within the PAW spheres, which hold only part of it.", "columns": ["fs", "rise_Å", "kinetic_energy_eV", "the_cell's_potential_energy_eV", "pull_back_eV_per_Å", "moment_μB"], "rows": [[14.89, 0.55, 9.01, 1.04, 2.42, 0.0], [29.95, 1.06, 7.38, 2.51, 3.66, 0.0], [46.34, 1.56, 5.78, 3.61, 2.61, 0.97], [64.26, 2.05, 4.81, 4.26, 1.47, 2.87], [82.29, 2.5, 4.18, 4.94, 1.38, 3.25], [105.19, 3.03, 3.46, 5.74, 1.34, 3.39], [129.54, 3.54, 2.79, 5.96, 1.26, 3.36], [154.46, 4.01, 2.23, 6.12, 1.07, 3.25], [183.98, 4.5, 1.73, 7.13, 1.07, 3.19], [218.86, 5.0, 1.19, 7.74, 0.99, 3.14], [263.52, 5.53, 0.84, 7.89, 0.38, 2.95]], "hardest_pull_eV_per_Å": 3.66, "at_a_rise_of_Å": 1.06, "as_RuCl_comes_clear": {"angle_from_the_normal_deg": 17, "kinetic_energy_of_its_sideways_motion_eV": 0.07, "kinetic_energy_of_its_rotation_and_vibration_eV": 0.17, "kinetic_energy_of_the_slab_eV": 1.23, "largest_move_of_an_atom_of_the_slab_Å": 1.83}}, "tests_of_the_method": {"The frozen removal energy in r²SCAN on a shifted 4×4 mesh": {"eV": 8.03, "difference_eV": 0.0, "difference_%": 0.0}}, "structure": {"about": "In Å, with atoms counted from 0.", "cell": [[9.343, 0.0, 0.0], [-4.671, 8.091, 0.0], [0.0, 0.0, 24.5]], "symbols": ["Ru", "Ru", "Ru", "Ru", "Ru", "Ru", "Ru", "Ru", "Ru", "Ru", "Ru", "Ru", "Ru", "Ru", "Ru", "Ru", "Ru", "Ru", "Ru", "Ru", "Ru", "Ru", "Ru", "Ru", "Ru", "Ru", "Ru", "Ru", "Ru", "Ru", "Ru", "Ru", "Ru", "Ru", "Ru", "Ru", "Ru", "Ru", "Ru", "Ru", "Ru", "Ru", "Cl", "Cl", "Ru", "Ru", "Ru", "Ru", "Ru", "Ru", "Ru", "Ru", "Ru", "Ru", "Ru", "Ru", "Ru", "Ru", "Ru", "Ru", "Ru", "Ru", "Cl", "Cl", "Cl", "Cl"], "positions": [[-1.557, 5.394, 2.0], [3.114, 0.0, 2.0], [0.779, 1.348, 2.0], [0.779, 4.045, 2.0], [0.779, 6.742, 2.0], [3.114, 2.697, 2.0], [3.114, 5.394, 2.0], [7.786, 0.0, 2.0], [5.45, 1.348, 2.0], [5.45, 4.045, 2.0], [-3.893, 6.742, 2.0], [-1.557, 2.697, 2.0], [-0.779, 4.045, 4.126], [-0.779, 6.742, 4.126], [1.557, 0.0, 4.126], [1.557, 2.697, 4.126], [1.557, 5.394, 4.126], [3.893, 1.348, 4.126], [3.893, 4.045, 4.126], [3.893, 6.742, 4.126], [6.228, 0.0, 4.126], [6.228, 2.697, 4.126], [-3.114, 5.394, 4.126], [-0.779, 1.348, 4.126], [-1.552, 5.393, 6.273], [3.114, -0.004, 6.271], [0.774, 6.742, 6.265], [3.115, 5.383, 6.265], [7.779, 0.005, 6.257], [-3.887, 6.737, 6.264], [-0.782, 4.029, 8.456], [-0.786, 6.749, 8.459], [1.565, 5.382, 8.426], [3.884, 4.04, 8.407], [3.884, 6.744, 8.386], [-3.117, 5.383, 8.411], [-1.558, 5.391, 10.473], [3.073, 0.043, 10.509], [0.787, 6.726, 10.444], [3.158, 5.423, 10.463], [7.792, -0.045, 10.459], [-3.89, 6.753, 10.422], [-2.7, 7.021, 12.483], [7.858, -1.355, 12.522], [0.77, 1.351, 6.248], [5.447, -4.049, 6.277], [3.112, 2.702, 6.254], [5.45, 1.334, 6.264], [10.126, -4.05, 6.253], [-1.559, 2.691, 6.278], [1.558, 0.0, 8.399], [1.567, 2.691, 8.41], [3.891, 1.355, 8.4], [6.238, 0.008, 8.422], [6.234, 2.686, 8.425], [-0.783, 1.352, 8.415], [0.757, 1.375, 10.428], [5.497, -4.03, 10.473], [3.118, 2.71, 10.461], [5.422, 1.326, 10.458], [10.135, -4.045, 10.435], [-1.592, 2.649, 10.581], [0.007, 1.973, 12.567], [4.87, -2.672, 12.425], [6.508, 3.689, 12.526], [8.647, -6.518, 12.435]], "held_atoms": [0, 1, 2, 3, 4, 5, 6, 7, 8, 9, 10, 11, 12, 13, 14, 15, 16, 17, 18, 19, 20, 21, 22, 23], "kicked_atoms": [36, 63], "direction_of_the_kick": [0, 0, 1], "moves_of_over_0.2_Å_by_the_end_of_the_trial_at_10.08_eV": {"Ru 36": [0.81, -0.59, 5.85], "Cl 42": [-0.45, 0.81, 0.06], "Cl 43": [-1.43, -0.12, -0.07], "Cl 62": [1.28, 1.3, 0.09], "Cl 63": [-0.66, 0.29, 6.07], "Cl 64": [0.32, -0.14, -0.03], "Cl 65": [0.47, 0.33, 0.13]}}, "run_times": ["r²SCAN relaxation in VASP (66 atoms): 1,815 s on 32 vCPUs (AMD EPYC).", "single point in VASP (r²SCAN), 7 runs (64 to 66 atoms): 197 to 1,002 s each on 32 vCPUs (AMD EPYC, Intel Xeon).", "single points of a free atom or molecule in VASP, in several spin states (r²SCAN), 4 runs (2 atoms): 143 to 411 s each on 16 vCPUs (AMD EPYC).", "a leg of a r²SCAN trajectory in VASP, 17 runs (66 atoms): 3,146 to 8,323 s each on 32 vCPUs (AMD EPYC, Intel Xeon).", "single points in VASP (r²SCAN, r²SCAN+rVV10, PBEsol, RPBE), 2 runs (64 to 66 atoms): 296 to 354 s each on 32 vCPUs (AMD EPYC).", "single points of a free atom or molecule in VASP, in several spin states (r²SCAN, r²SCAN+rVV10, PBEsol, RPBE) (2 atoms): 424 s on 16 vCPUs (AMD EPYC).", "r²SCAN single point in VASP, with Bader's charges by critic2 (66 atoms): 425 s on 32 vCPUs (AMD EPYC)."]}